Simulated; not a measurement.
{"formula": "Y2BiIrO8", "space_group": "Cmmm", "property": "electronic permittivity and Born charges", "method": {"name": "HSE06 perturbation theory, with the ions held, on the structure from r²SCAN, in its magnetic order", "program": "dft", "known_error": "In our tests of HSE06 on 15 magnetic insulators, beside four in which it gave no value or didn't finish, the electronic permittivity was typically 6% from the measured one, and no crystal's mean error was much over 10%, except in two compounds of Eu, whose values were 20 and 51% too high, but no tested crystal had a moment on a 4d or 5d metal."}, "notes": ["The indices and the reflectance, at normal incidence, hold well below the gap and above the vibrations, and the polarisability is by Clausius and Mossotti's relation. A single permittivity is a mean over directions, and the single index and the reflectance follow from the mean electronic permittivity. The principal indices are listed lowest first, and the birefringence is their spread.", "Tensors have x along a and y in the plane of a and b, and a Born tensor is that of the atom at its site's listed position, with a row for each direction of the field. An element's sites are numbered in the structure's order.", "The structure's stability wasn't tested in HSE06.", "The values leave out spin–orbit coupling.", "The remaining notes are on the crystal's structure and ground state.", "The magnetic orders were compared without spin–orbit coupling, which is strong on Ir, and can change which is lowest.", "r²SCAN can choose the wrong magnetic order, or give one to a crystal that really has none."], "caution": "Some of these results are doubtful; see the notes after them.", "structure": {"cell": {"a": 6.93, "b": 7.125, "c": 6.652}, "sites": [["Y", "4k", 0, 0, 0.2552], ["Bi", "2b", 0.5, 0, 0], ["Ir", "2c", 0.5, 0, 0.5], ["O", "4g", 0.1991, 0, 0], ["O", "4h", 0.2258, 0, 0.5], ["O", "8n", 0, 0.3209, 0.2705]], "relaxed_in": "r²SCAN", "starting_structure": "a calculated one from the Alexandria database"}, "values": {"electronic_permittivity": 5.78, "refractive_index": 2.41, "principal_refractive_indices": [1.985, 2.422, 2.747], "birefringence": 0.763, "reflectance_below_the_gap": 0.17, "electronic_polarisability_Å3_per_formula_unit": 24.1, "electronic_permittivity_tensor": [[5.87, 0, 0], [0, 3.94, 0], [0, 0, 7.55]], "born_charges_e": [{"site": "Y", "mean": 4.61, "tensor": [[5.47, 0, 0], [0, 4.47, 0], [0, 0, 3.9]]}, {"site": "Bi", "mean": 4.81, "tensor": [[5.19, 0, 0], [0, 2.84, 0], [0, 0, 6.41]]}, {"site": "Ir", "mean": 4.57, "tensor": [[7.13, 0, 0], [0, 3.12, 0], [0, 0, 3.47]]}, {"site": "O1", "mean": -2.56, "tensor": [[-3.73, 0, 0], [0, -1.24, 0], [0, 0, -2.72]]}, {"site": "O2", "mean": -2.87, "tensor": [[-5.48, 0, 0], [0, -1.03, 0], [0, 0, -2.09]]}, {"site": "O3", "mean": -1.94, "tensor": [[-1.21, 0, 0], [0, -2.59, -0.57], [0, -1.11, -2.02]]}]}, "ground_state": {"method": "r²SCAN", "program": "dft", "energy_above_hull_meV_per_atom": 39, "magnetic_order": "antiferromagnetic"}, "notes_on_the_results": {"notes": ["Where the gap without exact exchange is narrow or closed, as it is here, HSE06's electronic permittivity can be far off. In our test on PbS, as HSE06 relaxed it, it was 24% too low.", "The remaining notes are on the crystal's structure and ground state.", "Without a U, the gap in r²SCAN of a compound with moments on an open d shell can be several times too narrow."]}, "run_times": {"this_property": ["HSE06 single point (24 atoms, 32 k-points, spin-polarised): 65 s on 16 vCPUs (Intel Xeon).", "HSE06 DFPT permittivity and Born charges with their ground state (24 atoms, 32 k-points, further k-points of its own for the field's response, spin-polarised): 14 min on 32 vCPUs (Intel Xeon).", "Together these used 7.7 vCPU-hours."]}}